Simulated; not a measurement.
{"material": "amorphous SiO₂/largely crystalline HfO₂ with an oxide layer of 75% Tb and 25% Ca", "family": "dipole layers between amorphous silica and largely crystalline hafnia", "design": {"dopant": "Tb", "codopant": "Ca", "share": 25}, "added_cations_1e14_per_cm2": {"Ca": 1.81, "Tb": 5.44}, "method": "Learned potentials made this structure. NEP89 quenched the two films, and PET-MAD relaxed them, and then, with every mass set to 25 u, melted the middle of the stack at 5000 K, held it at 3200 K for 4.5 ps, cooled it to 1400 K in 9 ps and then to 100 K, and relaxed it. r²SCAN in our DFT code at 500 eV (PAW, Γ point, dipole correction) then relaxed it for up to 12 steps, towards 0.12 eV/Å. Atoms tagged 0 stayed where the potentials put them, and those tagged 2 moved as one body. The undoped stacks' and crystalline oxides' values were calculated beforehand in our DFT code, with the same PAW files. A threshold shift is the vacuum step of a blank, which is the same stack with a layer of HfO₂, less this stack's. The learned potential is poor for open 4f shells, so it melted Y in place of Tb, and only the DFT relaxation tells the two apart. There Tb is trivalent, with its 4f electrons held in the core, so their levels are left out of the gap.", "check_against_measurements": "This method missed its check: for six elements, differences between mean shifts were 0.32 V off, where 0.25 was allowed and predicting no change gives 0.44. That supports a large change's direction, and not its size. The other quantities are unchecked. No measured shift was compared for Ca. No measured shift was compared for Tb.", "limits": "There is no silicon channel, gate metal or fixed charge, and the layer was put at the interface by hand. The potentials have no explicit long-range electrostatics. PET-MAD's energies favour large dipoles more than r²SCAN's do, so it probably exaggerates differences between layers. The slab's free faces can set its gap. The melt's height is fixed by an assumed volume for each oxide, which the added thickness mostly repeats.", "note": "This is one small glass. Its step scatters from glass to glass by 0.6 to 1.2 V, depending on the layer, so only the mean of many is a prediction. A state's shares are as our DFT code divides it among the atoms, and another division would give other shares.", "caution": "Some of these results are doubtful; see the notes after them.", "zero_of_the_shifts": "The blank only adds HfO₂ to HfO₂, which should shift nothing, yet its vacuum step lies 0.26 ± 0.05 V from that of the stack with no layer, for an unknown cause. So the zero of these shifts is unsure by about that much, and those from the blank were mostly more negative than the measured ones.", "threshold_shift_of_all_cells_V": {"mean": -0.544, "standard_error": 0.074, "cells": 127, "mean_from_the_stack_with_no_layer": -0.282}, "r2SCAN": {"vacuum_step_hafnia_less_silica_eV": -0.9, "slab_gap_eV": 3.91, "highest_filled_state_shares": {"O": 0.94, "Si": 0.01, "Hf": 0.01, "Tb": 0.04, "Ca": 0.0}, "lowest_empty_state_shares": {"O": 0.39, "Si": 0.0, "Hf": 0.61, "Tb": 0.0, "Ca": 0.0}, "threshold_shift_V": -1.024, "largest_force_left_eV_per_angstrom": 0.063, "dopants": {"Ca": {"effective_coordination_number": 5.49, "oxygen_bond_angstrom": 2.387, "share_of_its_oxygens_on_Si": 0.5, "share_of_its_oxygens_on_Hf": 0.58}, "Tb": {"effective_coordination_number": 5.49, "oxygen_bond_angstrom": 2.289, "share_of_its_oxygens_on_Si": 0.52, "share_of_its_oxygens_on_Hf": 0.48}}, "Si_O_Si_bridges": 41, "oxygens_on_one_Si": 13, "O_O_bonds": 0}, "structure_from_the_learned_potentials": {"cell_angstrom": [10.5, 10.5, 29.0], "elements": "O O O O O Si O Si O O O O Si O Si O Si O Si O O O O Si O Si Si Si O Si O O O Si O Si Si O Si Si O O Si O O Si O Si O O O O O O O Si Si O O O O Si O O O O O O Si O O Si O O O O Hf O Hf Hf Hf Hf O O O O O O O Hf O O O O O O Hf O Hf Hf O O O O O O Hf O O O O Hf O Hf O O O Hf O Hf O O O O Hf O O O O O Hf Hf Hf O O Hf Hf O O Hf O Hf Hf Hf O Tb O O Tb O O O Ca O Tb O Tb Tb O O Ca O Tb", "tags": "1110100010101001100111111110100100011111110100100011001110100000010000101121112222212122212111212212111121221121212122222211221222121111121121121111111111111111111", "positions_angstrom": [[3.248, 1.989, 9.526], [2.537, 7.69, 9.947], [4.402, 8.261, 14.176], [7.817, 4.798, 8.075], [6.76, 5.304, 12.028], [1.522, 1.25, 6.325], [5.402, 3.393, 7.818], [4.64, 0.647, 6.456], [6.499, 2.078, 13.077], [2.52, 8.545, 5.504], [3.852, 4.417, 9.872], [1.077, 5.396, 6.805], [4.276, 0.765, 9.495], [9.558, 6.74, 8.036], [8.636, 4.002, 6.919], [9.586, 1.118, 9.616], [2.02, 6.734, 11.125], [3.071, 0.876, 6.21], [10.462, 2.067, 8.678], [2.904, 6.275, 12.362], [0.688, 7.345, 11.845], [7.681, 6.751, 9.958], [8.49, 0.081, 15.588], [7.349, 6.699, 11.609], [0.269, 4.459, 12.416], [9.979, 8.295, 12.425], [7.204, 9.606, 15.965], [1.106, 8.886, 6.222], [6.226, 7.841, 12.112], [4.436, 5.568, 5.823], [0.708, 10.421, 5.762], [0.909, 3.106, 9.878], [4.964, 9.688, 5.822], [10.241, 6.297, 6.617], [1.336, 2.779, 5.719], [6.301, 0.875, 12.041], [4.142, 7.009, 15.267], [10.098, 1.668, 12.151], [2.671, 3.261, 10.281], [9.352, 0.631, 11.234], [5.113, 7.361, 16.498], [9.43, 4.845, 10.029], [2.011, 4.146, 6.351], [9.894, 9.599, 11.475], [1.316, 8.785, 7.848], [4.153, 4.334, 8.303], [2.763, 3.253, 11.839], [5.995, 3.208, 6.294], [0.04, 7.7, 5.839], [4.352, 5.691, 7.444], [8.708, 7.29, 12.319], [0.808, 7.951, 18.253], [7.597, 3.036, 6.188], [9.241, 5.176, 5.95], [3.214, 10.049, 9.563], [0.26, 4.493, 10.829], [5.856, 8.653, 13.445], [9.753, 3.099, 7.66], [7.737, 0.444, 11.427], [5.626, 4.54, 5.429], [3.855, 8.33, 7.743], [4.02, 8.399, 6.114], [4.667, 7.1, 5.378], [5.421, 1.825, 5.69], [1.115, 1.322, 7.87], [5.295, 0.953, 10.731], [2.792, 3.655, 7.704], [5.012, 0.698, 8.04], [2.661, 8.774, 8.766], [3.067, 4.83, 5.309], [4.481, 5.568, 14.631], [8.626, 5.834, 9.005], [4.062, 0.194, 18.07], [5.83, 3.055, 19.239], [2.188, 1.949, 23.689], [7.249, 5.7, 18.083], [4.139, 9.472, 19.623], [2.159, 0.524, 16.326], [7.438, 8.347, 23.262], [2.186, 5.761, 22.167], [0.437, 8.348, 23.265], [0.438, 3.097, 23.264], [7.438, 6.874, 21.874], [9.19, 0.32, 20.04], [0.437, 9.599, 21.68], [0.167, 0.148, 17.964], [0.438, 1.626, 21.875], [5.689, 7.202, 23.688], [0.438, 4.348, 21.682], [5.513, 6.71, 18.312], [9.185, 9.641, 23.636], [7.41, 0.788, 18.197], [5.953, 0.191, 16.005], [9.245, 5.467, 20.03], [9.186, 1.949, 23.688], [3.647, 2.664, 17.802], [3.938, 8.347, 23.266], [7.436, 1.624, 21.874], [5.562, 1.591, 17.784], [5.687, 5.76, 22.166], [0.585, 5.201, 17.841], [2.17, 5.491, 19.919], [5.588, 5.463, 20.063], [5.898, 8.282, 19.512], [2.187, 7.2, 23.691], [3.549, 7.734, 18.833], [5.686, 0.511, 22.164], [9.187, 7.2, 23.69], [5.71, 0.254, 20.08], [2.161, 10.411, 19.865], [3.935, 4.347, 21.683], [0.192, 9.36, 19.552], [7.437, 9.598, 21.679], [10.446, 3.858, 16.171], [3.935, 9.597, 21.681], [1.773, 0.326, 13.731], [2.185, 9.642, 23.639], [2.187, 0.512, 22.165], [0.438, 6.875, 21.875], [9.187, 0.512, 22.163], [5.687, 1.951, 23.689], [5.687, 4.392, 23.641], [9.005, 8.31, 19.542], [9.112, 3.024, 19.633], [7.437, 3.096, 23.265], [3.938, 1.625, 21.876], [1.656, 4.19, 15.084], [3.937, 6.873, 21.878], [7.435, 4.348, 21.681], [2.184, 4.392, 23.642], [7.488, 4.393, 19.579], [9.188, 5.761, 22.166], [7.458, 9.593, 19.433], [0.596, 2.674, 17.887], [2.189, 2.873, 19.847], [2.16, 1.238, 18.169], [3.906, 3.984, 19.519], [9.187, 4.39, 23.638], [9.876, 5.606, 15.48], [9.239, 1.626, 18.241], [5.688, 9.642, 23.638], [0.502, 4.101, 19.577], [2.174, 6.563, 17.966], [3.937, 3.096, 23.266], [5.538, 10.2, 12.981], [1.341, 2.476, 13.368], [6.968, 8.648, 14.632], [3.589, 2.355, 14.328], [3.87, 3.808, 15.812], [1.471, 5.427, 10.279], [5.854, 2.809, 16.245], [8.616, 3.012, 16.879], [4.677, 4.729, 12.454], [2.57, 6.961, 15.847], [0.283, 10.429, 15.205], [3.945, 5.265, 17.899], [3.678, 0.314, 14.682], [0.951, 6.128, 14.053], [10.208, 2.187, 14.978], [10.418, 8.461, 13.981], [9.193, 6.852, 17.729], [7.528, 8.765, 17.331], [7.572, 2.063, 15.041]]}, "structure_after_r2SCAN": {"cell_angstrom": [10.5, 10.5, 29.0], "elements": "O O O O O Si O Si O O O O Si O Si O Si O Si O O O O Si O Si Si Si O Si O O O Si O Si Si O Si Si O O Si O O Si O Si O O O O O O O Si Si O O O O Si O O O O O O Si O O Si O O O O Hf O Hf Hf Hf Hf O O O O O O O Hf O O O O O O Hf O Hf Hf O O O O O O Hf O O O O Hf O Hf O O O Hf O Hf O O O O Hf O O O O O Hf Hf Hf O O Hf Hf O O Hf O Hf Hf Hf O Tb O O Tb O O O Ca O Tb O Tb Tb O O Ca O Tb", "tags": "1110100010101001100111111110100100011111110100100011001110100000010000101121112222212122212111212212111121221121212122222211221222121111121121121111111111111111111", "positions_angstrom": [[3.179, 2.006, 9.471], [2.53, 7.645, 9.899], [4.3, 8.165, 13.888], [7.817, 4.798, 8.075], [6.68, 5.29, 11.85], [1.522, 1.25, 6.325], [5.402, 3.393, 7.818], [4.64, 0.647, 6.456], [6.459, 2.092, 12.895], [2.52, 8.545, 5.504], [3.869, 4.408, 9.867], [1.077, 5.396, 6.805], [4.214, 0.79, 9.45], [9.558, 6.74, 8.036], [8.636, 4.002, 6.919], [9.543, 1.072, 9.524], [1.967, 6.671, 11.026], [3.071, 0.876, 6.21], [10.462, 2.067, 8.678], [2.804, 6.23, 12.292], [0.546, 7.218, 11.613], [7.644, 6.788, 9.848], [8.36, -0.048, 15.264], [7.252, 6.695, 11.46], [0.218, 4.385, 12.354], [9.898, 8.204, 12.265], [7.1, 9.464, 15.667], [1.106, 8.886, 6.222], [6.103, 7.836, 11.833], [4.436, 5.568, 5.823], [0.708, 10.421, 5.762], [0.842, 3.062, 9.844], [4.964, 9.688, 5.822], [10.241, 6.297, 6.617], [1.336, 2.779, 5.719], [6.252, 0.862, 11.911], [4.07, 6.9, 14.974], [9.982, 1.601, 12.049], [2.619, 3.297, 10.212], [9.276, 0.559, 11.113], [5.009, 7.295, 16.21], [9.401, 4.862, 10.037], [2.011, 4.146, 6.351], [9.823, 9.527, 11.344], [1.316, 8.785, 7.848], [4.153, 4.334, 8.303], [2.689, 3.258, 11.764], [5.995, 3.208, 6.294], [0.04, 7.7, 5.839], [4.352, 5.691, 7.444], [8.586, 7.262, 12.22], [0.73, 7.797, 17.88], [7.597, 3.036, 6.188], [9.241, 5.176, 5.95], [3.181, 10.053, 9.57], [0.23, 4.443, 10.781], [5.748, 8.6, 13.191], [9.753, 3.099, 7.66], [7.662, 0.362, 11.294], [5.626, 4.54, 5.429], [3.855, 8.33, 7.743], [4.02, 8.399, 6.114], [4.667, 7.1, 5.378], [5.421, 1.825, 5.69], [1.115, 1.322, 7.87], [5.239, 1.027, 10.65], [2.792, 3.655, 7.704], [5.012, 0.698, 8.04], [2.661, 8.774, 8.766], [3.067, 4.83, 5.309], [4.47, 5.454, 14.394], [8.626, 5.834, 9.005], [3.912, -0.01, 17.698], [5.747, 2.877, 18.923], [2.089, 1.756, 23.315], [7.135, 5.542, 17.72], [4.032, 9.288, 19.26], [2.032, 0.52, 16.015], [7.338, 8.154, 22.888], [2.087, 5.568, 21.793], [0.338, 8.155, 22.891], [0.338, 2.904, 22.89], [7.338, 6.681, 21.5], [9.106, 0.14, 19.677], [0.337, 9.406, 21.306], [0.058, -0.02, 17.596], [0.339, 1.433, 21.5], [5.589, 7.009, 23.314], [0.339, 4.156, 21.308], [5.421, 6.542, 17.985], [9.086, 9.448, 23.262], [7.34, 0.633, 17.848], [5.82, -0.011, 15.753], [9.145, 5.29, 19.642], [9.087, 1.756, 23.314], [3.579, 2.49, 17.514], [3.839, 8.154, 22.891], [7.337, 1.431, 21.5], [5.453, 1.366, 17.503], [5.587, 5.568, 21.792], [0.49, 5.056, 17.543], [2.084, 5.318, 19.571], [5.492, 5.282, 19.698], [5.801, 8.128, 19.153], [2.088, 7.007, 23.316], [3.446, 7.538, 18.538], [5.587, 0.318, 21.79], [9.088, 7.007, 23.316], [5.599, 0.099, 19.673], [2.054, 10.245, 19.53], [3.836, 4.154, 21.309], [0.101, 9.186, 19.182], [7.337, 9.405, 21.304], [10.337, 3.761, 15.94], [3.836, 9.404, 21.307], [1.652, 0.165, 13.47], [2.085, 9.449, 23.264], [2.087, 0.319, 21.791], [0.338, 6.682, 21.501], [9.088, 0.319, 21.789], [5.588, 1.758, 23.315], [5.587, 4.2, 23.266], [8.922, 8.143, 19.192], [9.037, 2.824, 19.396], [7.338, 2.903, 22.891], [3.838, 1.432, 21.501], [1.573, 4.047, 14.907], [3.838, 6.68, 21.504], [7.336, 4.155, 21.307], [2.085, 4.199, 23.267], [7.407, 4.19, 19.181], [9.088, 5.568, 21.792], [7.374, 9.413, 19.061], [0.486, 2.521, 17.604], [2.104, 2.699, 19.519], [2.065, 1.108, 17.888], [3.834, 3.815, 19.181], [9.087, 4.197, 23.264], [9.752, 5.503, 15.249], [9.152, 1.48, 17.964], [5.588, 9.449, 23.264], [0.4, 3.927, 19.253], [2.085, 6.391, 17.657], [3.838, 2.903, 22.892], [5.475, 10.172, 12.808], [1.284, 2.353, 13.237], [6.874, 8.501, 14.344], [3.519, 2.187, 14.058], [3.833, 3.656, 15.545], [1.492, 5.307, 10.193], [5.785, 2.62, 15.999], [8.492, 2.998, 16.738], [4.644, 4.626, 12.266], [2.497, 6.826, 15.536], [0.164, 10.303, 14.998], [3.858, 5.103, 17.55], [3.566, 0.145, 14.452], [0.88, 6.055, 13.881], [10.05, 2.065, 14.806], [10.386, 8.318, 13.809], [9.08, 6.681, 17.377], [7.467, 8.609, 17.006], [7.56, 1.994, 14.821]]}, "notes_on_the_results": {"known_limit": "Where our DFT code holds a lanthanide's 4f shell in the core, it uses pslibrary's PAW files with an added f projector. That projector was set by agreement with VASP, so a repeat in VASP isn't wholly independent. "}, "run_times": ["melt and quench of 2 cells with the learned potential PET-MAD, 64 runs (163 atoms): 2,043 to 5,479 s each on 4 vCPUs (AMD EPYC, Intel Xeon).", "r²SCAN relaxation in our DFT code, 127 runs (163 atoms): 131 to 1,026 s each on 16 vCPUs (AMD EPYC, Intel Xeon).", "HSE06 single point in our DFT code, 4 runs (163 atoms): 568 to 912 s each on 16 vCPUs (AMD EPYC, Intel Xeon)."]}